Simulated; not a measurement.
{"material": "A free film of rutile (P4₂/mnm) GeO2 with (110) faces, 4 layers of cations thick, in a 2×1 cell, at its crystal's own lattice, with 4 × (H2O taken up) on each face of the cell", "series": ["A free film of a compound in the phase rutile (P4₂/mnm) with (110) faces, 4 layers of cations thick, in a 2×1 cell, at its crystal's own lattice, with 4 × (H2O taken up) on each face of the cell. What changes is the compound.", "A free film of rutile (P4₂/mnm) GeO2 with (110) faces, 4 layers of cations thick, in a 2×1 cell, at its crystal's own lattice, with n × (H2O taken up) on each face of the cell. What changes is the number n.", "A free film of rutile (P4₂/mnm) GeO2 with (110) faces, 4 layers of cations thick, in a 2×1 cell, at its crystal's own lattice, with both faces ended alike. What changes is the ending."], "method": "Plane-wave PAW DFT in VASP 6.6.1, with static nuclei and a 600 eV cutoff, on a neutral periodic film of Ge16O40H16 with 14 Å of vacuum and a dipole correction. It was cut from the crystal's r²SCAN+rVV10 structure (indexed on a cell of 4.404, 4.404 and 2.875 Å at 90.0°, 90.0° and 90.0°), with a face of 5.749 × 6.228 Å at 90.0°. Energies are on a 3×3 k-mesh. Levels are on a 3×4 one with Γ, which can miss a band's edge, and so are HSE06's energies, as differences from r²SCAN+rVV10's. One-shot HSE06 is HSE06's energy and levels on r²SCAN+rVV10's orbitals, without self-consistency. There is no vibrational energy, substrate or electrode. The learned potential PET-MAD, with an electrostatic term of ours, relaxed 723 arrangements of a face on 1 cut of the crystal, with the inside held, and then 48 whole films. It also relaxed 7 starts made from the forms that like films take at another thickness or strain, in a smaller cell or in a like compound. With steps from PET-MAD, r²SCAN+rVV10 relaxed 3 structures, and this is the lowest that keeps the phase. The others ended +0.06 and +0.12 eV from it. No larger cell was searched, and no other phase unless this film or a like one fell into it. Its cations were cut only as they can be in the face's smallest cell. Every atom was free, with no symmetry. The other functionals' values are single points on that structure and on its crystal's. By our own marks, a film keeps its phase if at most a twentieth of its middle layers' bonds break, as few are new, and as vectors they lie within 0.35 Å of the crystal's on average. A bond that moves by over 1.2 Å counts as broken.", "known_errors": ["r²SCAN+rVV10's adsorption energies of water, with no vibrations, against 10 heats measured on oxides' powders: 39% off on average (our mark is 25%), and 10 are too large in size; the changes between them are 59% off (mark 50%), and 26 of 33 go the right way. This missed our marks.", "r²SCAN+rVV10's adsorption energies of water and ammonia, with no vibrations, against 6 from thermal desorption off single faces of TiO2 and MgO: 24% off on average (our mark is 25%), and 5 are too large in size; the changes between them are 40% off (mark 50%), and 6 of 6 go the right way. This met our marks.", "r²SCAN+rVV10's surface energies with water, against 7 measured on powders: 62% off on average (our mark is 25%), and 0 are too large in size; the changes between them are 92% off (mark 50%), and 13 of 17 go the right way. This missed our marks.", "The crystals' ionisation energies in HSE06, one-shot or self-consistent, against 9 from photoemission on oxides and GaN: 7% off on average (our mark is 10%), and 3 are too large in size; the changes between them are 71% off (mark 50%), and 24 of 27 go the right way. This missed our marks.", "A search with twice the effort, from another seed, found a lower form, by over 0.02 J/m², in 3 of 34 films with an ending or moved ions that keep their phase. The largest gain was 0.09 J/m², or 8% of their mean surface energy.", "The records give the forms so found, but a film with no such start may have missed as much.", "With hydrogen on the faces, the levels depend on which of several nearly tied arrangements is lowest. In 33 of our first 94 watered films with several forms, those within 0.1 eV of each other differed by over 0.5 eV in the vacuum's step, and by up to 1.9 eV, or 30% of an ionisation energy.", "In PBEsol, Quantum ESPRESSO's energies for each area differ from VASP's by 1.1% on average, in 82 of our bare films.", "On average over the 15 of our bare GeO2 films that had both, one-shot HSE06 differs from self-consistent HSE06 by 0.5% in the energy for each area, +0.01 eV (+0.1%) in the ionisation energy and -0.02 eV (-0.6%) in the gap."], "doubts": ["Some of these results are doubtful; see the notes after them."], "thickness_at_the_crystal's_density_nm": 1.25, "r²SCAN+rVV10_phase": "Of the 60 bonds that its middle has as cut, it has broken 0, and it has made 0 new. As vectors they lie 0.03 Å from the crystal's. The coordination there is 6.0. So it keeps its phase.", "energies": {"about": "The film's energy over that of its crystal and the gases, for the area of its two faces, so it's their mean. The cell takes up 8 H2O, as free molecules at 0 K.", "surface_energy_J_per_m2": {"r²SCAN+rVV10": -0.718, "r²SCAN": -0.715, "PBEsol": -0.91, "LDA": -1.366, "one-shot HSE06": -0.567}, "the_compound's_usual_phase": "rutile (P4₂/mnm)", "the_film's_energy_over_that_phase's_crystal_and_the_gases_meV_per_cation": {"r²SCAN+rVV10": -200.6, "r²SCAN": -199.9, "PBEsol": -254.1, "LDA": -381.7, "one-shot HSE06": -158.4}, "coverage": "11.17 × (H2O taken up) per nm²", "energy_of_the_change_from_the_bare_film_eV": {"for": "each (H2O taken up)", "r²SCAN+rVV10": -1.196, "r²SCAN": -1.046, "PBEsol": -1.067, "LDA": -1.477, "one-shot HSE06": -0.891, "methods_agree_on_the_sign": "yes"}}, "r²SCAN+rVV10_stress": {"about": "The film's stress beyond its crystal's, as the mean of its two faces. It's positive where a face would shrink, and x is along the cell's first axis.", "surface_stress_N_per_m": {"xx": 0.82, "yy": -1.26, "xy": 0.0}}, "levels_eV": {"the_top's_vacuum_over_the_bottom's": {"r²SCAN+rVV10": -0.01, "r²SCAN": -0.01, "PBEsol": -0.01, "LDA": -0.01}, "about_the_edges": "Against the vacuum beside each face. The film's own edges are its last filled and first empty levels, wherever in the film they lie. The crystal's edges are those of the bulk, placed by the mean potential at the middle layers' cations, so they leave out surface states and confinement.", "the_film's_own_edges": {"r²SCAN+rVV10": {"top": {"ionisation_energy": 6.45, "electron_affinity": 3.54}, "bottom": {"ionisation_energy": 6.46, "electron_affinity": 3.55}, "gap": 2.91}, "one-shot HSE06": {"top": {"ionisation_energy": 7.35, "electron_affinity": 3.23}, "bottom": {"ionisation_energy": 7.36, "electron_affinity": 3.23}, "gap": 4.13}}, "the_crystal's_edges": {"r²SCAN+rVV10": {"top": {"ionisation_energy": 6.33, "electron_affinity": 3.87}, "bottom": {"ionisation_energy": 6.34, "electron_affinity": 3.87}, "gap": 2.46}, "one-shot HSE06": {"top": {"ionisation_energy": 7.23, "electron_affinity": 3.55}, "bottom": {"ionisation_energy": 7.23, "electron_affinity": 3.55}, "gap": 3.68}}, "change_in_the_crystal's_ionisation_energy_from_the_bare_film_as_the_faces'_mean": {"r²SCAN+rVV10": -2.21, "one-shot HSE06": -2.2, "methods_agree_on_the_sign": "yes"}}, "r²SCAN+rVV10_structure": {"about": "Coordinations are Hoppe's effective ones, with their weighted bond lengths. An anion's charge is Bader's, with its hydrogens'. A face's anions are those down to 1.2 Å under its outer layer of cations.", "space_group_within_0.05_A": "P2_1", "its_cut_leaves_two_like_faces": true, "the_crystal": {"coordination": 6.0, "bond_A": 1.887, "bader_charge_e": 2.6, "anions": ["8 O on 3 cations at 1.89 Å, -1.30 e"]}, "layers_of_cations_from_the_top": {"coordination": [5.9, 6.0, 6.0, 5.9], "bond_A": [1.89, 1.887, 1.887, 1.89], "bader_charge_e": [2.58, 2.59, 2.59, 2.58]}, "spacings_between_them_A": [3.117, 3.114, 3.117], "their_changes_from_the_crystal's_percent": [0.1, 0.0, 0.1], "each_face's_anions_and_any_foreign_ones_inside": {"top": ["1 O on 2 cations at 1.83 Å, -1.28 e", "5 O on 3 cations at 1.89 Å, -1.30 e", "1 OH on 1 cation at 1.91 Å, -0.65 e", "1 OH on 2 cations at 1.93 Å, -0.64 e", "2 OH2 on 0 cations, +0.01 e", "1 OH2 on 1 cation at 1.99 Å, +0.04 e"], "bottom": ["1 O on 2 cations at 1.83 Å, -1.28 e", "5 O on 3 cations at 1.89 Å, -1.30 e", "1 OH on 1 cation at 1.91 Å, -0.66 e", "1 OH on 2 cations at 1.93 Å, -0.65 e", "2 OH2 on 0 cations, +0.01 e", "1 OH2 on 1 cation at 1.99 Å, +0.04 e"]}, "cell_A": [[5.749, 0.0, 0.0], [0.0, 6.228, 0.0], [0.0, 0.0, 31.0]], "fractional_positions": {"H": "0.1694 0.1738 0.7741; 0.6768 0.1834 0.7730; 0.5115 0.3376 0.7475; 0.0137 0.0967 0.7350; 0.0136 0.4020 0.7313; 0.4374 0.6638 0.7197; 0.5036 0.0710 0.7187; 0.8067 0.5587 0.7182; 0.6867 0.0563 0.2817; 0.9890 0.5692 0.2812; 0.0561 0.1617 0.2801; 0.4789 0.9003 0.2686; 0.4780 0.5950 0.2649; 0.9799 0.8355 0.2524; 0.8138 0.6814 0.2270; 0.3214 0.6720 0.2259", "O": "0.5176 0.1966 0.7627; 0.0168 0.1920 0.7614; 0.9772 0.5342 0.7136; 0.5165 0.5319 0.7125; 0.4967 0.9876 0.6907; 0.9956 0.9982 0.6890; 0.2469 0.3125 0.6545; 0.7457 0.3110 0.6530; 0.2466 0.6992 0.6496; 0.7497 0.6999 0.6476; 0.4955 0.0089 0.6126; 0.9978 0.0112 0.6103; 0.4961 0.4959 0.5895; 0.9983 0.4946 0.5892; 0.7465 0.8051 0.5508; 0.2475 0.8051 0.5506; 0.7459 0.1941 0.5496; 0.2482 0.1941 0.5493; 0.9967 0.4996 0.5112; 0.4975 0.5002 0.5112; 0.9966 0.9997 0.4888; 0.4974 0.9990 0.4887; 0.2459 0.6936 0.4505; 0.7482 0.6937 0.4502; 0.2465 0.3046 0.4494; 0.7475 0.3047 0.4492; 0.4957 0.9942 0.4107; 0.9979 0.9954 0.4104; 0.4960 0.5096 0.3896; 0.9982 0.5073 0.3873; 0.7440 0.1983 0.3522; 0.2471 0.1976 0.3503; 0.7480 0.8094 0.3470; 0.2468 0.8109 0.3455; 0.4978 0.4967 0.3110; 0.9967 0.4860 0.3092; 0.9771 0.0297 0.2874; 0.5163 0.0323 0.2863; 0.4742 0.6903 0.2386; 0.9733 0.6945 0.2372", "Ge": "0.4980 0.5072 0.6513; 0.2399 0.0052 0.6510; 0.7528 0.0041 0.6507; 0.9979 0.5063 0.6499; 0.4970 0.0002 0.5506; 0.7468 0.4993 0.5502; 0.2476 0.4992 0.5500; 0.9972 0.0007 0.5499; 0.4970 0.5002 0.4500; 0.2466 0.9988 0.4499; 0.7474 0.9989 0.4497; 0.9972 0.4997 0.4493; 0.4959 0.0047 0.3500; 0.7408 0.5024 0.3492; 0.2536 0.5035 0.3489; 0.9958 0.0057 0.3486"}}, "notes_on_the_results": {"doubts": ["Some of its molecules are on no cation, and can turn at little cost, so its levels and the vacuum's step are those of just one of many nearly tied arrangements."]}, "run_times": ["a crystal's r²SCAN+rVV10 relaxation in VASP, with steps from PET-MAD (6 atoms): 347 s on 16 vCPUs (AMD EPYC).", "a search of the faces with the learned potential PET-MAD, 5 runs (24 to 72 atoms): 70 to 919 s each on 16 vCPUs (AMD EPYC, Intel Xeon).", "a film's r²SCAN+rVV10 relaxation in VASP, with steps from PET-MAD (24 atoms): 463 s on 16 vCPUs (AMD EPYC).", "a film's r²SCAN+rVV10 relaxation in VASP, with steps from PET-MAD, 4 runs (72 atoms): 904 to 2,224 s each on 32 vCPUs (AMD EPYC).", "relaxations with the learned potential PET-MAD, 3 runs (72 atoms): 27 to 66 s each on 8 vCPUs (AMD EPYC, Intel Xeon).", "a film's single points in VASP, in r²SCAN+rVV10, r²SCAN, PBEsol and the LDA, with Bader's charges by critic2 (72 atoms): 1,354 s on 32 vCPUs (Intel Xeon).", "a film's one-shot HSE06 single point in VASP, after one in r²SCAN+rVV10 (72 atoms): 2,775 s on 32 vCPUs (Intel Xeon).", "a crystal's single points in VASP, in r²SCAN+rVV10, r²SCAN, PBEsol and the LDA, with Bader's charges by critic2, 2 runs (6 to 12 atoms): 170 to 456 s each on 8 vCPUs (AMD EPYC, Intel Xeon).", "a crystal's one-shot HSE06 single point in VASP, after one in r²SCAN+rVV10, 3 runs (6 to 12 atoms): 287 to 627 s each on 16 vCPUs (AMD EPYC, Intel Xeon).", "a crystal's single points in VASP, in r²SCAN+rVV10, r²SCAN, PBEsol and the LDA, with Bader's charges by critic2 (6 atoms): 267 s on 16 vCPUs (AMD EPYC).", "a film's single points in VASP, in r²SCAN+rVV10, r²SCAN, PBEsol and the LDA, with Bader's charges by critic2 (24 atoms): 715 s on 16 vCPUs (Intel Xeon).", "a film's one-shot HSE06 single point in VASP, after one in r²SCAN+rVV10 (24 atoms): 902 s on 16 vCPUs (AMD EPYC).", "a molecule's r²SCAN+rVV10 relaxation in VASP, and its single points in the other functionals (3 atoms): 457 s on 16 vCPUs (AMD EPYC)."]}